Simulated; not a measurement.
{"material": "amorphous SiO₂/largely crystalline HfO₂ with an oxide layer of 50% Ce and 50% In", "family": "dipole layers between amorphous silica and largely crystalline hafnia", "design": {"dopant": "Ce", "codopant": "In", "share": 50}, "added_cations_1e14_per_cm2": {"Ce": 3.63, "In": 3.63}, "method": "Learned potentials made this structure. NEP89 quenched the two films, and PET-MAD relaxed them, and then, with every mass set to 25 u, melted the middle of the stack at 5000 K, held it at 3200 K for 4.5 ps, cooled it to 1400 K in 9 ps and then to 100 K, and relaxed it. r²SCAN at 500 eV (PAW, Γ point, dipole correction) then relaxed it for up to 12 steps, towards 0.12 eV/Å. Atoms tagged 0 stayed where the potentials put them, and those tagged 2 moved as one body. The undoped stacks' and crystalline oxides' values were calculated beforehand in the DFT code, with the same PAW files. A threshold shift is the vacuum step of a blank, which is the same stack with a layer of HfO₂, less this stack's.", "check_against_measurements": "This method missed its check: for six elements, differences between mean shifts were 0.32 V off, where 0.25 was allowed and predicting no change gives 0.44. That supports a large change's direction, and not its size. The other quantities are unchecked. No measured shift was compared for Ce. No measured shift was compared for In.", "limits": "There is no silicon channel, gate metal or fixed charge, and the layer was put at the interface by hand. The potentials have no explicit long-range electrostatics. PET-MAD's energies favour large dipoles more than r²SCAN's do, so it probably exaggerates differences between layers. The slab's free faces can set its gap. The melt's height is fixed by an assumed volume for each oxide, which the added thickness mostly repeats.", "note": "This is one small glass. Its step scatters from glass to glass by 0.6 to 1.2 V, depending on the layer, so only the mean of many is a prediction. A state's shares are as the DFT code divides it among the atoms, and another division would give other shares.", "zero_of_the_shifts": "The blank only adds HfO₂ to HfO₂, which should shift nothing, yet its vacuum step lies 0.26 ± 0.05 V from that of the stack with no layer, for an unknown cause. So the zero of these shifts is unsure by about that much, and those from the blank were mostly more negative than the measured ones.", "threshold_shift_of_all_cells_V": {"mean": -0.339, "standard_error": 0.061, "cells": 121, "mean_from_the_stack_with_no_layer": -0.083}, "r2SCAN": {"vacuum_step_hafnia_less_silica_eV": -1.711, "slab_gap_eV": 1.721, "highest_filled_state_shares": {"O": 0.93, "Si": 0.02, "Hf": 0.0, "In": 0.01, "Ce": 0.04}, "lowest_empty_state_shares": {"O": 0.03, "Si": 0.0, "Hf": 0.0, "In": 0.0, "Ce": 0.97}, "threshold_shift_V": 0.742, "largest_force_left_eV_per_angstrom": 0.099, "dopants": {"Ce": {"effective_coordination_number": 3.57, "oxygen_bond_angstrom": 2.085, "share_of_its_oxygens_on_Si": 0.57, "share_of_its_oxygens_on_Hf": 0.14}, "In": {"effective_coordination_number": 5.02, "oxygen_bond_angstrom": 2.134, "share_of_its_oxygens_on_Si": 0.4, "share_of_its_oxygens_on_Hf": 0.65}}, "Si_O_Si_bridges": 38, "oxygens_on_one_Si": 20, "O_O_bonds": 0}, "structure_from_the_learned_potentials": {"cell_angstrom": [10.5, 10.5, 29.0], "elements": "O O O Si O O Si O O Si Si Si O O Si Si O Si O Si O Si Si Si O O Si O Si O O O Si Si O O Si O O Si O O Si O O O O O O O O O O Si O Si Si O O Si O O O O O O O O Si O O O O Hf Hf O O O O O O O O Hf Hf O O Hf O O O Hf O O O O Hf Hf O O O O Hf O Hf O O O Hf O Hf Hf O O O O O Hf Hf Hf O O O Hf Hf O O Hf O Hf O O O Hf O Hf O O O O Hf O Hf O O O In O O O O In O Ce O In Ce O Ce O O Ce O O O In", "tags": "0110111100111100010000100000110111010111101111010000110011100111100010102121122122212112121111111122221112222122121112211221221112222211211222111111111111111111111111", "positions_angstrom": [[9.99, 1.163, 5.256], [7.107, 0.834, 11.074], [0.542, 4.127, 18.555], [6.334, 0.602, 7.046], [10.165, 8.33, 9.244], [1.375, 9.07, 16.581], [2.86, 8.394, 16.4], [0.142, 9.62, 11.693], [8.33, 4.993, 7.749], [7.31, 4.896, 9.013], [1.231, 2.813, 8.667], [4.382, 8.659, 9.775], [9.293, 0.365, 9.827], [5.786, 4.821, 13.095], [10.016, 8.405, 7.637], [2.273, 7.023, 6.866], [2.165, 5.665, 5.968], [6.996, 7.592, 10.765], [5.89, 4.426, 8.332], [10.462, 2.546, 6.045], [2.137, 4.033, 8.038], [7.879, 7.685, 5.823], [0.949, 0.288, 12.542], [8.198, 4.75, 6.132], [9.816, 9.944, 7.136], [5.176, 10.099, 6.494], [4.969, 8.501, 6.716], [7.59, 0.715, 6.028], [1.327, 6.281, 14.965], [7.109, 6.36, 9.723], [8.616, 7.689, 7.26], [8.986, 4.315, 14.92], [1.158, 5.193, 12.208], [10.458, 9.673, 10.087], [2.608, 6.528, 8.391], [7.823, 3.896, 10.149], [9.007, 10.452, 5.811], [0.027, 1.646, 12.621], [3.934, 5.272, 10.438], [7.694, 10.404, 9.874], [5.433, 3.942, 18.254], [3.49, 7.952, 6.272], [0.893, 5.561, 19.263], [7.885, 8.861, 10.264], [2.457, 1.849, 9.182], [7.711, 2.688, 12.77], [8.546, 9.016, 5.059], [0.391, 3.251, 9.95], [6.987, 0.029, 8.411], [0.841, 7.789, 6.915], [8.214, 6.169, 5.289], [1.482, 3.083, 5.685], [3.123, 7.855, 10.363], [6.549, 1.545, 12.518], [6.249, 7.796, 5.978], [5.566, 3.624, 6.933], [2.778, 6.289, 9.995], [7.361, 7.212, 12.283], [1.339, 10.144, 9.417], [2.477, 4.132, 6.453], [10.492, 2.224, 7.628], [1.429, 4.693, 15.359], [5.557, 8.357, 10.838], [3.978, 10.242, 9.756], [9.293, 1.551, 15.538], [5.664, 2.043, 7.246], [4.088, 3.887, 6.305], [4.992, 8.235, 8.305], [2.567, 0.485, 10.044], [6.736, 4.058, 5.885], [1.385, 5.881, 10.753], [9.41, 3.754, 5.702], [3.58, 0.341, 21.927], [9.112, 0.368, 19.68], [2.167, 5.597, 22.412], [5.07, 2.126, 20.054], [0.454, 6.989, 18.627], [8.788, 2.099, 23.892], [8.79, 9.095, 23.893], [2.363, 5.573, 19.983], [1.052, 0.348, 22.127], [6.303, 3.849, 22.127], [0.73, 9.098, 23.939], [6.526, 5.572, 18.699], [10.084, 0.347, 23.519], [7.815, 0.492, 18.08], [10.268, 2.065, 19.87], [2.168, 9.097, 22.412], [6.624, 9.279, 16.354], [8.789, 5.599, 23.894], [1.163, 10.375, 14.065], [9.169, 3.743, 19.868], [7.748, 2.063, 20.231], [3.083, 7.916, 17.978], [7.689, 5.676, 20.299], [8.122, 7.186, 18.108], [3.982, 7.424, 19.748], [6.478, 2.185, 18.49], [8.831, 7.342, 21.934], [3.538, 9.095, 23.885], [8.832, 0.343, 21.936], [0.73, 2.098, 23.94], [0.268, 0.094, 15.847], [2.549, 9.052, 20.337], [7.507, 0.528, 15.715], [6.304, 0.35, 22.126], [3.578, 3.845, 21.929], [1.05, 3.847, 22.124], [4.831, 7.347, 23.514], [10.185, 5.539, 20.386], [7.42, 9.098, 22.42], [2.166, 2.098, 22.412], [5.057, 9.091, 20.046], [5.978, 2.098, 23.94], [3.873, 9.554, 15.881], [5.989, 1.75, 16.422], [2.445, 2.136, 20.279], [4.831, 0.346, 23.512], [10.084, 3.847, 23.518], [1.351, 2.066, 18.415], [3.154, 2.935, 17.979], [1.053, 7.347, 22.126], [6.305, 7.349, 22.129], [3.901, 3.73, 19.698], [4.831, 3.847, 23.513], [5.978, 5.597, 23.941], [7.712, 9.084, 20.088], [6.445, 9.163, 18.415], [1.566, 1.707, 16.275], [7.418, 2.099, 22.419], [3.536, 2.096, 23.882], [3.538, 5.599, 23.884], [0.731, 5.596, 23.938], [10.084, 7.347, 23.518], [0.002, 6.887, 15.589], [9.169, 7.372, 19.86], [3.58, 7.343, 21.927], [4.919, 5.593, 20.027], [7.917, 3.868, 18.334], [8.829, 3.846, 21.936], [7.419, 5.598, 22.421], [5.978, 9.1, 23.94], [3.914, 0.333, 19.914], [2.204, 4.001, 12.586], [5.087, 2.121, 12.262], [4.39, 7.662, 13.436], [3.851, 1.069, 16.691], [0.023, 0.373, 18.053], [6.701, 0.439, 13.775], [1.272, 6.37, 13.333], [9.052, 9.535, 15.665], [8.712, 7.541, 16.109], [5.256, 0.353, 18.338], [0.148, 3.224, 14.599], [2.626, 0.352, 18.371], [1.273, 9.083, 18.679], [7.692, 5.148, 13.392], [10.174, 9.123, 20.005], [9.268, 2.675, 11.117], [7.217, 6.736, 14.975], [10.143, 4.494, 12.4], [5.907, 8.358, 14.042], [5.567, 7.317, 18.306], [2.668, 7.069, 15.505], [2.28, 0.633, 11.643], [4.206, 3.992, 12.032]]}, "structure_after_r2SCAN": {"cell_angstrom": [10.5, 10.5, 29.0], "elements": "O O O Si O O Si O O Si Si Si O O Si Si O Si O Si O Si Si Si O O Si O Si O O O Si Si O O Si O O Si O O Si O O O O O O O O O O Si O Si Si O O Si O O O O O O O O Si O O O O Hf Hf O O O O O O O O Hf Hf O O Hf O O O Hf O O O O Hf Hf O O O O Hf O Hf O O O Hf O Hf Hf O O O O O Hf Hf Hf O O O Hf Hf O O Hf O Hf O O O Hf O Hf O O O O Hf O Hf O O O In O O O O In O Ce O In Ce O Ce O O Ce O O O In", "tags": "0110111100111100010000100000110111010111101111010000110011100111100010102121122122212112121111111122221112222122121112211221221112222211211222111111111111111111111111", "positions_angstrom": [[9.99, 1.163, 5.256], [7.105, 0.881, 10.98], [0.571, 4.103, 18.257], [6.334, 0.602, 7.046], [10.161, 8.319, 9.242], [1.413, 9.114, 16.328], [2.871, 8.409, 16.124], [0.187, 9.625, 11.643], [8.33, 4.993, 7.749], [7.31, 4.896, 9.013], [1.255, 2.786, 8.638], [4.378, 8.633, 9.771], [9.308, 0.352, 9.799], [5.593, 4.78, 13.126], [10.016, 8.405, 7.637], [2.273, 7.023, 6.866], [2.165, 5.665, 5.968], [7.003, 7.583, 10.752], [5.89, 4.426, 8.332], [10.462, 2.546, 6.045], [2.137, 4.033, 8.038], [7.879, 7.685, 5.823], [0.99, 0.316, 12.451], [8.198, 4.75, 6.132], [9.816, 9.944, 7.136], [5.176, 10.099, 6.494], [4.969, 8.501, 6.716], [7.59, 0.715, 6.028], [1.24, 6.329, 14.813], [7.117, 6.365, 9.704], [8.616, 7.689, 7.26], [8.939, 4.388, 14.826], [1.044, 5.15, 12.093], [10.483, 9.672, 10.046], [2.608, 6.528, 8.391], [7.798, 3.889, 10.148], [9.007, 10.452, 5.811], [0.0, 1.615, 12.593], [3.888, 5.248, 10.429], [7.71, 10.391, 9.847], [5.474, 3.933, 17.95], [3.49, 7.952, 6.272], [0.933, 5.534, 18.963], [7.892, 8.866, 10.29], [2.513, 1.807, 9.03], [7.626, 2.678, 12.726], [8.546, 9.016, 5.059], [0.466, 3.129, 9.981], [6.987, 0.029, 8.411], [0.841, 7.789, 6.915], [8.214, 6.169, 5.289], [1.482, 3.083, 5.685], [3.117, 7.836, 10.369], [6.485, 1.54, 12.404], [6.249, 7.796, 5.978], [5.566, 3.624, 6.933], [2.75, 6.279, 9.981], [7.345, 7.168, 12.262], [1.353, 10.132, 9.349], [2.477, 4.132, 6.453], [10.492, 2.224, 7.628], [1.35, 4.772, 15.295], [5.562, 8.342, 10.831], [3.995, 10.218, 9.739], [9.267, 1.576, 15.358], [5.664, 2.043, 7.246], [4.088, 3.887, 6.305], [4.992, 8.235, 8.305], [2.59, 0.483, 9.947], [6.736, 4.058, 5.885], [1.324, 5.843, 10.655], [9.41, 3.754, 5.702], [3.637, 0.317, 21.618], [9.146, 0.349, 19.398], [2.225, 5.574, 22.102], [5.113, 2.115, 19.74], [0.505, 6.975, 18.354], [8.846, 2.075, 23.582], [8.847, 9.071, 23.583], [2.411, 5.526, 19.668], [1.11, 0.324, 21.817], [6.361, 3.825, 21.818], [0.788, 9.075, 23.629], [6.568, 5.567, 18.376], [10.141, 0.323, 23.209], [7.845, 0.459, 17.797], [10.308, 2.048, 19.584], [2.226, 9.074, 22.103], [6.694, 9.235, 16.094], [8.846, 5.575, 23.584], [1.325, 10.377, 13.939], [9.214, 3.73, 19.559], [7.793, 2.046, 19.932], [3.128, 7.922, 17.69], [7.742, 5.648, 19.976], [8.137, 7.244, 17.844], [4.04, 7.408, 19.446], [6.518, 2.184, 18.198], [8.889, 7.318, 21.625], [3.596, 9.072, 23.576], [8.889, 0.319, 21.626], [0.787, 2.075, 23.63], [0.249, 0.1, 15.611], [2.599, 9.038, 20.036], [7.528, 0.515, 15.454], [6.362, 0.326, 21.817], [3.636, 3.821, 21.619], [1.108, 3.824, 21.814], [4.889, 7.324, 23.204], [10.242, 5.513, 20.098], [7.477, 9.075, 22.11], [2.224, 2.075, 22.102], [5.102, 9.076, 19.755], [6.035, 2.074, 23.631], [3.926, 9.531, 15.6], [6.018, 1.763, 16.144], [2.499, 2.116, 19.976], [4.888, 0.323, 23.203], [10.141, 3.823, 23.208], [1.376, 2.045, 18.128], [3.204, 2.888, 17.666], [1.111, 7.323, 21.816], [6.362, 7.325, 21.819], [3.948, 3.723, 19.378], [4.889, 3.824, 23.203], [6.036, 5.573, 23.631], [7.758, 9.077, 19.825], [6.499, 9.136, 18.152], [1.453, 1.797, 16.018], [7.476, 2.075, 22.109], [3.594, 2.072, 23.573], [3.596, 5.575, 23.574], [0.789, 5.573, 23.629], [10.141, 7.323, 23.208], [-0.044, 6.994, 15.453], [9.222, 7.355, 19.56], [3.638, 7.32, 21.618], [4.982, 5.574, 19.725], [7.96, 3.836, 18.029], [8.886, 3.822, 21.626], [7.476, 5.575, 22.111], [6.036, 9.076, 23.63], [3.953, 0.323, 19.602], [2.079, 3.968, 12.539], [5.008, 2.087, 12.168], [4.217, 7.676, 13.22], [3.922, 1.061, 16.4], [0.047, 0.338, 17.792], [6.636, 0.375, 13.587], [1.126, 6.348, 13.189], [9.067, 9.557, 15.266], [8.6, 7.599, 15.791], [5.295, 0.325, 18.04], [0.125, 3.28, 14.513], [2.657, 0.34, 18.059], [1.307, 9.057, 18.409], [7.529, 5.078, 13.36], [10.218, 9.105, 19.738], [9.244, 2.632, 11.063], [7.023, 6.667, 14.896], [10.037, 4.456, 12.272], [5.734, 8.318, 13.868], [5.591, 7.304, 18.007], [2.631, 7.083, 15.258], [2.28, 0.723, 11.528], [4.088, 3.951, 11.994]]}, "run_times": ["melt and quench of 2 cells with the learned potential PET-MAD, 64 runs (166 atoms): 2,064 to 6,425 s each on 4 vCPUs (AMD EPYC, Intel Xeon).", "r²SCAN relaxation, 127 runs (166 atoms): 439 to 4,465 s each on 16 vCPUs (AMD EPYC, Intel Xeon).", "HSE06 single point, 4 runs (166 atoms): 802 to 1,595 s each on 16 vCPUs (AMD EPYC, Intel Xeon).", "r²SCAN relaxation, with no result as it passed its time limit: 21,604 s on 16 vCPUs (AMD EPYC)."]}